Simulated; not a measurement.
{"formula": "Ba2Sn", "space_group": "Pnma", "property": "surface energy and band edges", "of": {"face": "(0 0 1)", "termination": "Ba, with Sn at 0.80 Å beneath it as cut"}, "method": {"name": "r²SCAN on a slab, with HSE06 for the band edges that are marked so", "program": "dft", "known_error": "In our tests on ten faces, ionisation energies were on average 0.4 eV off in HSE06 and 0.8 in r²SCAN, and up to 1.1 and 1.7 too low (MgO), and seven faces' affinities 0.3 and 0.4 eV off on average, and up to 0.9 and 1.2; the surface energy is untested."}, "notes": ["The cut breaks 12.0 Ba–Sn (3.49 to 4.20 Å) bonds per nm², besides 16.0 Ba–Ba (4.13 to 4.67 Å) contacts, for the two new faces together.", "The slab is bare and stoichiometric. A learned potential (PET-OMat) chose its cut and starting positions, from which r²SCAN relaxed it, with its middle held. A reconstruction may have been missed.", "The values leave out spin–orbit coupling."], "caution": "The crystal's structure or ground state is in some doubt; see the notes after the results.", "structure": {"cell": {"a": 8.816, "b": 5.672, "c": 10.656}, "sites": [["Ba", "4c", 0.0202, 0.25, 0.178], ["Ba", "4c", 0.1533, 0.25, 0.5795], ["Sn", "4c", 0.2491, 0.25, 0.8975]], "relaxed_in": "r²SCAN", "starting_structure": "a calculated one from the Materials Project", "slab": {"atoms": 24, "thickness_A": 21.3, "surface_cell": {"a": 5.67, "b": 8.82, "gamma": 90.0}}}, "values": {"surface_energy_J_per_m2": 0.45, "ionisation_energy_eV": 2.12, "electron_affinity_eV": 1.87, "ionisation_energy_hse06_eV": 2.21, "electron_affinity_hse06_eV": 1.85, "gap_at_face_eV": 0.25, "tensile_surface_stress_averaged_over_directions_N_per_m": 0.1, "outer_atoms_move_out_from_slab_middle_A": {"Ba": -0.12}}, "ground_state": {"method": "r²SCAN", "program": "dft", "energy_above_hull_meV_per_atom": 0, "magnetic_order": "none"}, "notes_on_the_results": {"notes": ["The remaining notes are on the crystal's structure and ground state.", "In r²SCAN, a gap as narrow as this crystal's is often half the real one, or less."]}, "run_times": {"this_property": ["The learned potential PET-OMat, first guess at the structure, which DFT may not use (12 atoms): 13 s on 4 vCPUs (AMD EPYC).", "The learned potential PET-OMat, screening and relaxations of candidate slabs, 3 runs (at most 128 atoms): from 41 s (1 face) to 3.0 min (13 faces) on 16 vCPUs, summing to 4.4 min.", "r²SCAN relaxation in a fixed cell, 8 runs (cell with vacuum): from 19 s (12 atoms, 12 k-points, 5 steps) to 47 s (36 atoms, 12 k-points, 5 steps) on 16 vCPUs (AMD EPYC), summing to 4.6 min.", "r²SCAN single point, 8 runs: from 15 s (12 atoms, 60 k-points) to 37 s (12 atoms, 20 k-points, cell with vacuum) on 4 vCPUs (AMD EPYC), summing to 3.4 min.", "r²SCAN single point, 7 runs (cell with vacuum): from 16 s (24 atoms, 15 k-points) to 33 s (24 atoms, 20 k-points) on 16 vCPUs (AMD EPYC), summing to 2.5 min.", "r²SCAN single point with band energies, 4 runs (cell with vacuum): from 46 s (36 atoms, 15 k-points, bands at 18 k-points) to 64 s (24 atoms, 20 k-points, bands at 22 k-points) on 16 vCPUs (AMD EPYC), summing to 3.6 min.", "r²SCAN single point with band energies, 2 runs (12 atoms, bands at 1 k-point): 13 s (45 k-points) and 18 s (54 k-points) on 4 vCPUs (AMD EPYC).", "HSE06 single point with band energies, 2 runs (12 atoms, 45 k-points): 28 s (bands at 3 k-points) and 34 s (bands at 7 k-points) on 32 vCPUs (AMD EPYC).", "HSE06 single point, 4 runs (6 k-points, cell with vacuum): from 28 s (12 atoms) to 79 s (24 atoms) on 16 vCPUs (AMD EPYC), summing to 4.2 min.", "Together these used 6.0 vCPU-hours.", "These runs were for 4 cuts of its faces together."]}}